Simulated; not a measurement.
{"formula": "Hf2Co3Zn", "space_group": "R-3m", "property": "optical response and colour of a metal", "method": {"name": "r²SCAN", "program": "dft", "known_error": "In our tests on 21 metals, its reflectance near 633 nm missed the measured one by 4 percentage points in the median, but by 19 to 28 in copper, TiN and AuAl₂, and in an earlier test by 38 in VN."}, "notes": ["The spectrum is that of independent particles, without local fields or spin–orbit coupling. The free electrons' damping isn't calculated, but taken as 0.1 eV. The transitions between bands are smeared by 0.1 eV, and their lifetimes, which would smooth peaks and dips, are left out.", "A reflectance is a flat surface's at normal incidence, and the colour is that of its mirror reflection in daylight. They and ε are means over polarisations. The film is free-standing and has that mean ε, and the sunlight is AM1.5G. The sphere is far smaller than the wavelength, and a value for a range is a mean over photon energy.", "These are the figures of the magnetic order that is given, and can change much with that order. The plasma energy and colour can be far off if the moments are false.", "The lowest plasmon is taken as the first energy at which ε₁ rises through zero with an ε₂ under 2, or under 5 if that zero is sharp. The strongest peak of energy loss can lie far higher. Over 8 eV ε₁ often grazes zero, so the plasmon can be many eV wide, and another zero could have counted. Its energy hasn't been tested against measurement.", "The remaining notes are on the crystal's structure and ground state.", "r²SCAN puts the magnetic metals Cr, Fe and Co too low in energy beside many of their compounds, so one that has been made can seem unstable, most of all where that element is among its competing phases.", "r²SCAN can give a metal moments that are too large, or that the real one lacks, and can choose the wrong order."], "caution": "The crystal's structure or ground state is in some doubt; see the notes after the results.", "structure": {"cell": {"a": 4.881, "c": 12.491}, "sites": [["Hf", "6c", 0, 0, 0.3824], ["Co", "9d", 0.5, 0, 0.5], ["Zn", "3a", 0, 0, 0]], "relaxed_in": "r²SCAN", "starting_structure": "a calculated one from the Alexandria database"}, "values": {"unscreened_plasma_energy_of_free_electrons_eV": 3.66, "least_unscreened_plasma_energy_over_polarisations_eV": 3.51, "polarisation_of_plasmon_and_onset": "along c", "lowest_plasmon_eV": 15.67, "interband_onset_eV": null, "reflectance_percent": {"450 nm": 57, "550 nm": 56, "633 nm": 59, "650 nm": 59}, "permittivity_at_633_nm": {"ε1": -1.5, "ε2": 25}, "interband_ε2": {"0.5 eV": 66, "0.75 eV": 50, "1 eV": 37, "1.25 eV": 36, "1.5 eV": 30, "2 eV": 24, "3 eV": 16, "5 eV": 7.8}, "plasmonic_quality_−ε1/ε2_at_633_nm": 0.06, "colour_CIELAB": {"L*": 80, "a*": 1, "b*": 0, "C*": 1}, "sunlight_absorbed_by_an_opaque_piece_percent": 39, "daylight_through_a_10_nm_film_percent": 19, "width_of_hyperbolic_range_eV": 0.0, "absorption_of_a_small_sphere_in_water_um2_per_um3": {"400 to 700 nm": 13, "700 to 1350 nm": 4.2}, "mean_interband_ε2_from_800_to_2500_nm": 42}, "ground_state": {"method": "r²SCAN", "program": "dft", "energy_above_hull_meV_per_atom": 63, "magnetic_order": "ferromagnetic", "kind_of_order_is_decided_in_this_method": false}, "notes_on_the_results": {"notes": ["The free electrons' plasma energy is 3.66 eV (3.5 across c and 3.9 along c). The plasmon is given for light polarised along c, where the crystal conducts best. That polarisation's ε₁ first rises through zero at 8.71 eV, but with an ε₂ of 3.8 that is too damped to count as a plasmon. With such a loss a zero counts only if its width is under a fifth of its energy, and this one's width is 4.09 eV. The lowest zero that is sharp, or has little loss, is the plasmon at 15.67 eV.", "For light polarised along c, the ε₂ of the transitions between bands is already over 1 at 0.3 eV, the lowest energy that is looked at, so no onset is given. A clear window, in which it stays under 1 just above the plasmon, is looked for only where the plasmon lies under 5 eV.", "At 633 nm, by axis, ε is 0.14 + 28i across c and −4.7 + 18i along c.", "The absorption of a small sphere of it in water has no strong, clear peak between 0.5 and 5 eV, but rises to 64 μm² per μm³ by 5 eV. The sphere's plasmon needs ε₁ near −3.5 and a small ε₂.", "From 0.86 eV to 1.98 eV, ε₁ is negative for one polarisation and positive for another. But to count as hyperbolic it has to be larger in size than ε₂ in both, and no such range is 0.05 eV wide. Within that stretch it comes nearest at 1.05 eV, where ε is 7.4 + 36i across c and −8.4 + 41i along c.", "The remaining notes are on the crystal's structure and ground state.", "The magnetic order is undecided, since the lowest states are too close to rank with confidence."]}, "run_times": {"this_property": ["r²SCAN single point with independent-particle optics (6 atoms, 1,024 k-points, 114 bands, k·p interpolation between the k-points, spin-polarised): 9.7 min on 4 vCPUs (Intel Xeon)."]}}